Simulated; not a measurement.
{"formula": "V6AuSn", "space_group": "Pm-3", "property": "altermagnetism and spin splitting", "method": {"name": "r²SCAN", "program": "dft", "known_error": "Its classing of a given order agreed with a second analysis for all 137 antiferromagnets in our tests, so it is as sure as the calculated order and structure."}, "notes": ["The values leave out spin–orbit coupling.", "The remaining notes are on the crystal's structure and ground state.", "r²SCAN can give a metal moments that are too large, or that the real one lacks, and can choose the wrong order."], "caution": "The crystal's structure or ground state is in some doubt; see the notes after the results.", "values": {"is_altermagnet": false, "largest_spin_moment_within_a_sphere_μB": 1.34}, "structure": {"cell": {"a": 4.955}, "sites": [["V", "6f", 0.2459, 0, 0.5], ["Au", "1a", 0, 0, 0], ["Sn", "1b", 0.5, 0.5, 0.5]], "relaxed_in": "r²SCAN", "starting_structure": "a calculated one from the Open Quantum Materials Database"}, "ground_state": {"method": "r²SCAN", "program": "dft", "energy_above_hull_meV_per_atom": 19, "magnetic_order": "antiferromagnetic"}, "notes_on_the_results": {"notes": ["In the calculated order, spins are opposed in all of the V–V pairs at 2.44 Å and in all at 2.52 Å. The real crystal's pattern can be another.", "It isn't an altermagnet, since an inversion takes one spin's atoms to the other's, which makes the two spins' bands the same at every k-point. None of the orders that were searched is one.", "The remaining notes are on the crystal's structure and ground state.", "In its magnetic order, a distortion strains the crystal by up to 1.4% and shifts atoms by up to 0.04 Å, which is averaged out in the structure that is given."]}}